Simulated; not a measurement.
{"formula": "Ba2InIrO6", "space_group": "C2/m", "property": "surface energy and band edges", "of": {"face": "(0 0 1)", "termination": "half a plane of In, with O at 1.15 Å beneath it as cut"}, "method": {"name": "r²SCAN on a slab, with HSE06 for the band edges that are marked so", "program": "dft", "known_error": "Magnets with a gap are untested, and on ten faces of other crystals ionisation energies were on average 0.8 eV too low in r²SCAN and 0.4 eV off in HSE06, and up to 1.7 and 1.1 too low."}, "notes": ["The slab was started in the crystal's magnetic order, and no other was tried at the face.", "The moments are sizes, for each element's outermost atoms, however deep those lie. Each is within a sphere whose radius is about 0.4 of its atom's shortest bond, so a change in that bond at the face changes the value by that alone.", "The cut leaves half of one plane on each side, and a face that ends in a whole plane can have very different values.", "The cut breaks 20.2 Ba–O (2.95 to 3.09 Å) and 10.1 In–O (2.13 to 2.14 Å) bonds per nm², for the two new faces together.", "The slab's atoms weren't shaken in DFT, so any distortion that orders the orbitals at the face may have been missed. In our tests with a U on six faces whose ions have a choice of orbitals, shaking lowered two surface energies, by 12 and 23%.", "The slab is bare and stoichiometric. A learned potential (PET-OMat) chose its cut and starting positions, from which r²SCAN relaxed it, with its middle held. A reconstruction may have been missed.", "The remaining notes are on the crystal's structure and ground state.", "A real form can lie above another if it is made at high pressure or temperature. DFT can also misrank two forms, as r²SCAN puts rutile above anatase, and hcp Co above bcc.", "With spin–orbit coupling a gap in r²SCAN is usually too narrow, so it needn't be nearer the real one than the gap without.", "The magnetic orders were compared without spin–orbit coupling, which is strong on Ir, and can change which is lowest.", "r²SCAN can choose the wrong magnetic order, or give one to a crystal that really has none."], "caution": "Some of these results are doubtful; see the notes after them.", "values": {"surface_energy_J_per_m2": 0.97, "ionisation_energy_eV": 4.55, "electron_affinity_eV": 4.42, "ionisation_energy_hse06_eV": 5.36, "electron_affinity_hse06_eV": 4.15, "gap_at_face_eV": 0.12, "tensile_surface_stress_averaged_over_directions_N_per_m": 0.3, "outer_atoms_move_out_from_slab_middle_A": {"In": 0.17}, "moment_within_spheres_of_topmost_atoms_μB": {"Ir": 1.0}, "their_moment_within_spheres_in_the_crystal_μB": {"Ir": 0.84}}, "structure": {"cell": {"a": 10.168, "b": 5.855, "c": 14.577, "beta": 90.35}, "sites": [["Ba", "4i", 0.0037, 0, 0.758], ["Ba", "4i", 0.3327, 0, 0.9085], ["Ba", "4i", 0.3412, 0, 0.5999], ["In", "2a", 0, 0, 0], ["In", "4i", 0.325, 0, 0.3513], ["Ir", "2c", 0, 0, 0.5], ["Ir", "4i", 0.3354, 0, 0.1587], ["O", "4i", 0.1304, 0, 0.3994], ["O", "4i", 0.1779, 0, 0.0791], ["O", "4i", 0.4843, 0, 0.2492], ["O", "8j", 0.0796, 0.2578, 0.9131], ["O", "8j", 0.1021, 0.2384, 0.5626], ["O", "8j", 0.2435, 0.2682, 0.7597]], "relaxed_in": "r²SCAN", "starting_structure": "a measured one from the Crystallography Open Database", "slab": {"atoms": 120, "thickness_A": 29.2, "surface_cell": {"a": 5.86, "b": 10.17, "gamma": 90.0}}}, "ground_state": {"method": "r²SCAN", "program": "dft", "energy_above_hull_meV_per_atom": 16, "magnetic_order": "ferromagnetic"}, "notes_on_the_results": {"notes": ["The values leave out spin–orbit coupling, which takes the crystal's gap from 0.12 to 0.00 eV, and can move both band edges. If it inverts the bands, the real face may have states that cross the gap.", "Another cut of this face gives 1.01 J/m², as the mean of its two sides.", "Another cut of this face gives 0.96 J/m², as the mean of its two sides.", "The remaining notes are on the crystal's structure and ground state.", "The crystal's relaxation began in space group P-3m1 with 30 atoms in the primitive cell, and didn't keep that symmetry.", "The crystal lies 16 meV per atom above another structure of this formula, one from Alexandria in space group Fm-3m.", "Without a U, the gap in r²SCAN of a compound with moments on an open d shell can be several times too narrow.", "By the formula's charges, its Ir has four 5d electrons, and in an octahedron spin–orbit coupling usually leaves such an ion with no moment (J = 0). So the real crystal may well have no moments on Ir, and no order of them. In our tests K₂OsBr₆ and Ba₂YIrO₆ kept their moments even with the coupling, though both are really non-magnetic (Warzanowski et al., doi:10.1103/PhysRevB.108.125120, 2023; and Hammerath et al., arXiv:1707.06027, 2017)."]}, "run_times": {"this_property": ["The learned potential PET-OMat, first guess at the structure, which DFT may not use (60 atoms): 13 s on 4 vCPUs (AMD EPYC).", "The learned potential PET-OMat, screening and relaxations of candidate slabs, 5 runs: from 7 s (at most 96 atoms) to 20 min (at most 200 atoms, 11 faces) on 16 vCPUs (AMD EPYC), summing to 32 min.", "r²SCAN single point, 20 runs (spin-polarised): from 49 s (60 atoms, 6 k-points, cell with vacuum) to 35 min (180 atoms, 10 k-points, cell with vacuum) on 16 vCPUs (AMD EPYC), summing to 2.6 h.", "r²SCAN single point, 5 runs (spin-polarised, cell with vacuum): from 11 min (120 atoms, 60 k-points) to 55 min (180 atoms, 40 k-points) on 32 vCPUs, summing to 2.2 h.", "r²SCAN relaxation in a fixed cell, 11 runs (spin-polarised, cell with vacuum): from 2.2 min (60 atoms, 12 k-points, 6 steps) to 18 min (120 atoms, 28 k-points, 8 steps) on 16 vCPUs (AMD EPYC), summing to 78 min.", "r²SCAN relaxation in a fixed cell, 2 runs (21 k-points, spin-polarised, cell with vacuum, 6 steps): 9.7 min (120 atoms) and 20 min (180 atoms) on 32 vCPUs (AMD EPYC).", "HSE06 single point with band energies (30 atoms, 24 k-points, bands at 3 k-points, spin-polarised): 94 s on 16 vCPUs (AMD EPYC).", "r²SCAN single point with band energies, 4 runs (spin-polarised): from 15 s (30 atoms, 24 k-points, bands at 1 k-point) to 20 min (240 atoms, 5 k-points, bands at 13 k-points, cell with vacuum) on 16 vCPUs, summing to 28 min.", "HSE06 single point (120 atoms, 8 k-points, spin-polarised, cell with vacuum): 22 min on 32 vCPUs (AMD EPYC).", "HSE06 single point, 3 runs (60 atoms, spin-polarised, cell with vacuum): from 6.4 min (6 k-points) to 33 min (8 k-points) on 16 vCPUs (AMD EPYC), summing to 50 min.", "Together these used 189 vCPU-hours.", "These runs were for 5 cuts of its faces together."]}}